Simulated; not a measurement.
{"formula": "YScIn2", "space_group": "Cmmm", "property": "magnetic ground state among collinear orders", "method": {"name": "r²SCAN", "program": "dft", "known_error": "On metals with no moment on V to Ni or in an f shell in our tests, it told rightly whether a magnet has a net moment or is an antiferromagnet in 4 of 7, gave moments to 7 of 18 that have no magnetic order, and made weak magnets' moments several times too large. Its competing phases and elements may have used any of our builds. Put on one zero, their energies agreed within 0.13 meV per atom in nine of ten, but about one magnetic run in fifty ended in another state."}, "notes": ["The moments are spins alone, and a site's is that within a sphere whose radius is about 0.4 of its atom's shortest bond.", "r²SCAN can give a metal moments that are too large, or that the real one lacks, and can choose the wrong order."], "caution": "Some of these results are doubtful; see the notes after them.", "values": {"magnetic_order": "antiferromagnetic", "kind_of_order_is_decided_in_this_method": true, "net_moment_μB_per_formula_unit": 0.0, "site_moments_μB": {"Y": [0.22, -0.22], "Sc": [0.42, -0.42]}, "list_of_orders": [{"order": "the ground state's order (spins opposed in none of the Y–Y pairs at 3.37 Å, none of the Sc–Sc pairs at 3.37 Å, all of the Sc–Y pairs at 4.43 Å and all of the Sc–Sc pairs at 5.51 Å)", "energy_meV_per_magnetic_atom": -6.0}, {"order": "parallel spins", "energy_meV_per_magnetic_atom": 0}, {"order": "spins opposed in all of the Y–Y pairs at 3.37 Å, all of the Sc–Sc pairs at 3.37 Å, none of the Sc–Y pairs at 4.43 Å and none of the Sc–Sc pairs at 5.51 Å", "energy_meV_per_magnetic_atom": 7.6}]}, "structure": {"cell": {"a": 6.598, "b": 8.808, "c": 3.362}, "sites": [["Y", "2a", 0, 0, 0], ["Sc", "2b", 0.5, 0, 0], ["In", "4f", 0.25, 0.25, 0.5]], "relaxed_in": "r²SCAN", "starting_structure": "a calculated one from the Alexandria database"}, "ground_state": {"method": "r²SCAN", "program": "dft", "energy_above_hull_meV_per_atom": 34}, "notes_on_the_results": {"notes": ["By their coarse meshes of k-points, the list's energies can be several meV off.", "Another structure of this formula, one from Alexandria in space group Pmmm, lies 19 meV per atom below the crystal.", "Spins are parallel out to 3.36 Å, and opposed in all of the Sc–Y pairs at 4.40 Å and in none at 4.71 Å. The spins form alternating (010) layers, 4.4 Å apart.", "This is the lowest state found from 12 collinear starts. The list's distances and energies, per Y or Sc atom, are from rougher runs with fewer k-points, on the structure relaxed from parallel spins. With the two compared states relaxed and with the full k-points, this state lies 4.4 meV per Y or Sc atom below parallel spins. The list leaves out further states, from +10.5 up."]}}